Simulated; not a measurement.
{"formula": "KCu2TaSe4", "space_group": "Ama2", "property": "electronic permittivity and Born charges", "method": {"name": "HSE06 perturbation theory, with the ions held, on the structure from r²SCAN+rVV10", "program": "dft", "known_error": "In our tests of HSE06 on 19 crystals without moments, the electronic permittivity was typically 2% from the measured one, and at worst 35% too low."}, "notes": ["The indices and the reflectance, at normal incidence, hold well below the gap and above the vibrations, and the polarisability is by Clausius and Mossotti's relation. A single permittivity is a mean over directions, and the single index and the reflectance follow from the mean electronic permittivity. The principal indices are listed lowest first, and the birefringence is their spread.", "Tensors have x along a and y in the plane of a and b, and a Born tensor is that of the atom at its site's listed position, with a row for each direction of the field. An element's sites are numbered in the structure's order.", "The structure's stability wasn't tested in HSE06.", "The values leave out spin–orbit coupling.", "The remaining notes are on the crystal's structure and ground state.", "r²SCAN+rVV10 puts Cu's and Ag's filled d levels too high, so such a compound's gap is typically 0.6 to 1.1 eV too narrow, and can close."], "structure": {"cell": {"a": 7.635, "b": 18.838, "c": 5.633}, "sites": [["K", "4b", 0.25, 0.1825, 0], ["Cu", "4a", 0, 0, 0.2606], ["Cu", "4b", 0.25, 0.3926, 0.243], ["Ta", "4b", 0.25, 0.3902, 0.743], ["Se", "4b", 0.25, 0.2871, 0.492], ["Se", "4b", 0.25, 0.4972, 0.4941], ["Se", "8c", 0.0084, 0.1081, 0.4924]], "relaxed_in": "r²SCAN+rVV10", "starting_structure": "a measured one from the Crystallography Open Database"}, "values": {"electronic_permittivity": 5.21, "refractive_index": 2.28, "principal_refractive_indices": [2.211, 2.255, 2.38], "birefringence": 0.169, "reflectance_below_the_gap": 0.153, "electronic_polarisability_Å3_per_formula_unit": 28.2, "electronic_permittivity_tensor": [[5.08, 0, 0], [0, 4.89, 0], [0, 0, 5.66]], "born_charges_e": [{"site": "K", "mean": 1.5, "tensor": [[1.48, 0, 0], [0, 1.65, -0.01], [0, -0.01, 1.38]]}, {"site": "Cu1", "mean": 0.27, "tensor": [[0.2, 0.09, 0], [0.05, 0.16, 0], [0, 0, 0.44]]}, {"site": "Cu2", "mean": 0.27, "tensor": [[0.36, 0, 0], [0, 0.35, -0.07], [0, -0.02, 0.1]]}, {"site": "Ta", "mean": 2.03, "tensor": [[1.68, 0, 0], [0, 1.57, 0.5], [0, 0.68, 2.83]]}, {"site": "Se1", "mean": -1.31, "tensor": [[-0.36, 0, 0], [0, -1.97, -0.68], [0, -1.18, -1.6]]}, {"site": "Se2", "mean": -0.75, "tensor": [[-0.29, 0, 0], [0, -1.21, 0.54], [0, 0.64, -0.76]]}, {"site": "Se3", "mean": -1.0, "tensor": [[-1.54, -0.03, -0.56], [0.09, -0.28, -0.1], [-0.9, -0.21, -1.19]]}]}, "ground_state": {"method": "r²SCAN+rVV10", "program": "dft", "energy_above_hull_meV_per_atom": 0, "magnetic_order": "none"}, "run_times": {"this_property": ["HSE06 single point (16 atoms, 20 k-points): 25 s on 16 vCPUs (AMD EPYC).", "HSE06 DFPT permittivity and Born charges with their ground state (16 atoms, 20 k-points, further k-points of its own for the field's response): 5.0 min on 32 vCPUs (Intel Xeon).", "Together these used 2.8 vCPU-hours."]}}